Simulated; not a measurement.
{"formula": "Rb2KUCl6", "space_group": "C2/m", "property": "magnetic ground state among collinear orders", "method": {"name": "r²SCAN+U (U = 1 eV on uranium)", "program": "dft", "known_error": "On oxides and halides of Ce and uranium we have tested it on only two measured magnets, which are too few to give its error."}, "notes": ["The moments are spins alone, and a site's is that within a sphere whose radius is about 0.4 of its atom's shortest bond.", "The values with spin–orbit coupling rest on a further run, with no atom moved and the spins started along c. All the others leave it out. A small change in an actinide's spin doesn't show that the coupling matters little.", "The moments on uranium are the spins alone, without the orbital moment, which opposes the spin and is usually as large or larger. The real moments on uranium, and their order, may be quite different, or they may vanish.", "In our tests on UO₂, CeO₂ and CeF₃, the gap in r²SCAN+U was about 1 to 3 eV too narrow (against the measured gaps in Chen and Kaltsoyannis, J. Phys. Chem. C 126, 11426, 2022; Lukens et al., Chemical Science, 2023; and Itoh et al., Journal of Luminescence, 2009).", "With spin–orbit coupling a gap in r²SCAN+U is usually too narrow, so it needn't be nearer the real one than the gap without."], "caution": "Some of these results are doubtful; see the notes after them.", "values": {"magnetic_order": "ferromagnetic", "kind_of_order_is_decided_in_this_method": false, "net_moment_μB_per_formula_unit": 3.0, "magnetisation_T": 0.099, "site_moments_μB": {"U": 2.72}, "with_spin_orbit": {"sizes_of_spin_moments_μB": {"U": 2.61}, "net_spin_moment_μB_per_formula_unit": 2.9}, "without_it_on_the_same_k_points": {"sizes_of_spin_moments_μB": {"U": 2.72}, "net_spin_moment_μB_per_formula_unit": 3.0}}, "structure": {"cell": {"a": 13.481, "b": 7.873, "c": 8.018, "beta": 124.2}, "sites": [["Rb", "4i", 0.2468, 0, 0.7249], ["K", "2a", 0, 0, 0], ["U", "2d", 0, 0.5, 0.5], ["Cl", "4i", 0.2688, 0, 0.1546], ["Cl", "8j", 0.0676, 0.2557, 0.3344]], "relaxed_in": "r²SCAN+U (U = 1 eV on uranium)", "starting_structure": "a calculated one from the Alexandria database"}, "ground_state": {"method": "r²SCAN+U", "program": "dft", "energy_above_hull_meV_per_atom": 30}, "notes_on_the_results": {"notes": ["The magnetic order is undecided, since the lowest states are too close to rank with confidence. One of them has opposed spins and no net moment, and the values are for another. The spins lie 7.8 Å or more apart and hardly couple, so they would be paramagnetic at all but the lowest temperatures.", "This is the lowest state found from seven collinear starts. With the full k-points, and relaxed only where that promised a gain, the best other state, in which the share of U–U pairs that are opposed is all at 7.81 Å and none at 8.02 Å, lies within 0.1 meV per U of it.", "The electrons with a U may settle in several states, and this is the lowest that a search found in this cell. A run that starts from free atoms' orbitals, with high parallel spins, ends instead in another insulating state. That lies 9 meV per atom above the lowest state that a search of the orbitals finds, with both on a starting guess that a learned potential had relaxed and DFT hadn't."]}}